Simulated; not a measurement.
{"formula": "Si", "space_group": "P6_3/mmc", "property": "point defect", "of": {"defect": "N on Si's site"}, "method": {"name": "r²SCAN supercell at one k-point, searched from several starting structures in PBEsol, corrected for its size, and set against HSE06's band edges", "program": "VASP 6.6.1, with our DFT code for the band edges and the permittivity, and pydefect 0.10.1 for the correction", "known_error": "Twenty donors' levels were 0.15 eV from measured ones on average, but the seven deeper than 0.1 eV were 0.4 off and the worst 1.4; formation energies were 0.5 eV off for Schottky and Frenkel pairs, nearly all in halides, and a like calculation of neutral oxygen vacancies was 0.8 eV off."}, "notes": ["Charges from +1 to −1 were calculated, in a supercell of 48 atoms whose images lie 9.9 Å apart. There, at one mean-value k-point, away from Γ, VASP relaxed nine defect structures with PBEsol, and then, with r²SCAN, the best at each charge that the defect held. A relaxation stops, often at its first step in the second functional, once it is predicted to gain under 4 meV more in the first or 8 meV in the second, and that gain is counted. One that runs out of steps may have up to 50 meV left. The size correction (after Kumagai and Oba) uses a static permittivity of 11.4 to 12.3 by axis.", "N₂ is taken as no richer than at 1000 K and 1 bar, and all else is at 0 K."], "caution": "Some of these results are doubtful; see the notes after them.", "structure": {"cell": {"a": 3.833, "c": 6.341}, "sites": [["Si", "4f", "1/3", "2/3", 0.0631]], "relaxed_in": "r²SCAN", "starting_structure": "a calculated one from the Materials Project"}, "values": {"host_band_gap_eV": 0.97, "stable_charges": [1, 0, -1], "transition_levels": [{"charges": "+1/0", "above_valence_band_eV": 0.39, "below_conduction_band_eV": 0.58}, {"charges": "0/-1", "above_valence_band_eV": 0.46, "below_conduction_band_eV": 0.51}], "formation_energy_with_fermi_level_at_valence_band_top_eV": {"+1": 3.46, "0": 3.86, "-1": 4.32}, "formation_energy_with_fermi_level_in_mid_gap_eV": 3.83, "growth_for_these_energies": {"favours_the_defect": "most", "chemical_potentials_from_elements_at_0_K_eV": {"N": -2.25, "Si": 0.0}, "in_equilibrium_with": ["the phases into which the crystal would decompose, in its place", "solid Si₃N₄ from the Materials Project"]}, "unpaired_electrons": {"+1": 0, "0": 1, "-1": 0}, "capture_of_a_carrier": {"charge_before": 0, "captures": "electron", "zero_phonon_line_eV": 0.51, "relaxation_energy_eV": 0.35, "mean_phonon_energy_meV": 12, "huang_rhys_factor": 29.9, "classical_barrier_to_nonradiative_capture_eV": 0.02, "emission_peak_if_radiative_eV": null, "emission_width_at_300_K_eV": null}}, "measured": ["Measured on Si (Fd-3m): defect level below the conduction band 45 meV (for N, donor, 1s(A1) ground state).", "Measured on Si (Fd-3m): defect level below the conduction band 0.33 eV (for N, donor, off-center substitutional site).", "Measured on Si (Fd-3m): defect level below the conduction band 0.045 eV (for N, donor, implanted nitrogen).", "Measured on Si (Fd-3m): defect level below the conduction band 0.19 eV (for N, donor)."], "ground_state": {"method": "r²SCAN", "program": "our DFT code", "energy_above_hull_meV_per_atom": 13, "magnetic_order": "none"}, "notes_on_the_results": {"notes": ["Aligned by the mean electrostatic potential, HSE06's valence-band top lies 0.26 eV below r²SCAN's, and its conduction-band bottom 0.09 eV above r²SCAN's, whose gap is 0.62 eV with the supercell's settings. Unless it is said below, a deep level stays put while those edges move, so its depth changes by that edge's shift.", "At a charge of +1, it has 4 Si at 2.00 to 2.04 Å, where Si had 4 Si at 2.36 Å. At a charge of 0, with one unpaired electron and 59% of the atoms' spin on one N and four Si, it has 4 Si at 1.98 to 2.06 Å, where Si had 4 Si at 2.36 Å. At a charge of −1, it has 3 Si at 1.83 Å, where Si had 4 Si at 2.36 Å (of which 1 Si is now 3.16 Å away), and lies 0.8 Å off the site.", "These energies put the crystal 13 meV per atom above its competing phases of other formulas, which is within the functional's error, so it is taken as level with them, which narrows the chemical potentials' range or fixes them.", "At a charge of 0 the defect can capture an electron from the conduction-band bottom, which frees 0.51 eV. The atoms then move, by 4.8 amu^½ Å in mass-weighted distance, and give 0.35 eV to phonons, so the emission peaks at 0.16 eV. By the forces that set off that motion, the phonons' mean energy is 12 meV, and so the Huang–Rhys factor is 30. That makes the band 0.15 eV wide at half its height in the cold, and 0.32 eV at 300 K. The two states' parabolas cross 0.02 eV up, which is the classical barrier to capture without light. Any error in HSE06's gap passes into these energies. Stiff modes rule the phonons' mean energy, so the Huang–Rhys factor is a lower bound. By these energies so much of what the capture frees goes to phonons that it would hardly give light, so its peak and width are only for information. In our tests in GaN, this method's emission peaks were 0.15 to 0.9 eV too low.", "The charge 0 is stable by only 0.03 eV, which is within this method's error, so it may not be stable at all. Only the nearest neighbours are listed, so longer bonds may be left out.", "The remaining notes are on the crystal's structure and ground state.", "Another structure of this formula, a measured one (COD 4104917) in space group Fd-3m, lies 13 meV per atom below the crystal.", "At its size, the gap in r²SCAN is typically 20 to 40% too narrow, by our tests, and can be under half the real one."]}, "run_times": {"this_property": ["Our DFT code, r²SCAN single point (4 atoms, 144 k-points): 10 s on 4 vCPUs (Intel Xeon).", "Our DFT code, HSE06 single point with band energies (4 atoms, 245 k-points, bands at 2 k-points): 12 s on 16 vCPUs (AMD EPYC).", "Our DFT code, r²SCAN single point with band energies (4 atoms, 320 k-points, bands at 4 k-points): 13 s on 4 vCPUs (Intel Xeon).", "Our DFT code, r²SCAN DFPT Γ-point phonons, permittivity and Born charges with their ground state (4 atoms, 320 k-points, 1,568-point k-mesh for the density and further k-points of its own for the field's response): 2.9 min on 4 vCPUs (Intel Xeon).", "pydefect, finite-size charge corrections, 10 runs: 2 s each on 4 vCPUs, summing to 20 s.", "Its runs, timed or not, include those on the perfect crystal, and any on an element, but not those behind its hull of competing phases."]}}